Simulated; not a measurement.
{"material": "A free film of polar orthorhombic (Pca2₁) Hf0.5Zr0.5O2 with (111) faces, 4 layers of cations thick, in a 1×2 cell, at its crystal's own lattice, with 1 × (O²⁻ added on the polarisation's positive face and O²⁻ taken off on its negative one) in the cell", "series": ["A free film of polar orthorhombic (Pca2₁) Hf0.5Zr0.5O2 with (111) faces, in a 1×2 cell, at its crystal's own lattice, with 1 × (O²⁻ added on the polarisation's positive face and O²⁻ taken off on its negative one) in the cell. What changes is the thickness.", "A free film of a compound in the phase polar orthorhombic (Pca2₁) with (111) faces, 4 layers of cations thick, in a 1×2 cell, at its crystal's own lattice, with 1 × (O²⁻ added on the polarisation's positive face and O²⁻ taken off on its negative one) in the cell. What changes is the compound."], "method": "Plane-wave PAW DFT in VASP 6.6.1, with static nuclei and a 600 eV cutoff, on a neutral periodic film of Zr16Hf16O64 with 14 Å of vacuum and a dipole correction. It was cut from the crystal's r²SCAN+rVV10 structure (indexed on a cell of 5.248, 5.039 and 5.061 Å at 90.0°, 90.2° and 90.0°), with a face of 7.142 × 14.551 Å at 60.9°. Hf and Zr fill alternate planes, which cross the film. Energies are on a 1×1 k-mesh that is shifted off Γ. Levels are on a 2×1 one with Γ, which can miss a band's edge, and so are HSE06's energies, as differences from r²SCAN+rVV10's. One-shot HSE06 is HSE06's energy and levels on r²SCAN+rVV10's orbitals, without self-consistency. There is no vibrational energy, substrate or electrode. The learned potential PET-MAD, with an electrostatic term of ours, relaxed 738 arrangements of a face on 1 cut of the crystal, with the inside held, and then 28 whole films. It also relaxed 6 starts made from the forms that like films take at another thickness or strain, in a smaller cell or in a like compound, or from its own with Hf and Zr exchanged. With steps from PET-MAD, r²SCAN+rVV10 relaxed 5 structures, and this is the lowest that keeps the phase. The others ended +0.04, +0.06, +0.15 and +0.15 eV from it. No larger cell was searched, and no other phase unless this film or a like one fell into it. Its cations were cut only as they can be in the face's smallest cell. Every atom was free, with no symmetry. The other functionals' values are single points on that structure and on its crystal's. By our own marks, a film keeps its phase if at most a twentieth of its middle layers' bonds break, as few are new, and as vectors they lie within 0.35 Å of the crystal's on average. A bond that moves by over 1.2 Å counts as broken.", "known_errors": ["We have no measured energy for this sort of ending.", "The crystals' ionisation energies in HSE06, one-shot or self-consistent, against 9 from photoemission on oxides and GaN: 7% off on average (our mark is 10%), and 3 are too large in size; the changes between them are 71% off (mark 50%), and 24 of 27 go the right way. This missed our marks.", "A search with twice the effort, from another seed, found a lower form, by over 0.02 J/m², in 3 of 34 films with an ending or moved ions that keep their phase. The largest gain was 0.09 J/m², or 8% of their mean surface energy.", "The records give the forms so found, but a film with no such start may have missed as much.", "In PBEsol, Quantum ESPRESSO's energies for each area differ from VASP's by 1.1% on average, in 82 of our bare films.", "On average over the 306 of our bare Hf0.5Zr0.5O2 films that had both, one-shot HSE06 differs from self-consistent HSE06 by 0.2% in the energy for each area, +0.05 eV (+0.6%) in the ionisation energy and +0.13 eV (+2.4%) in the gap."], "thickness_at_the_crystal's_density_nm": 1.18, "r²SCAN+rVV10_phase": "Of the 162 bonds that its middle has as cut, it has broken 2, and it has made 1 new. As vectors they lie 0.20 Å from the crystal's. The coordination there is 6.6. So it keeps its phase.", "energies": {"about": "The film's energy over that of its crystal, for the area of its two faces, so it's their mean.", "surface_energy_J_per_m2": {"r²SCAN+rVV10": 1.601, "r²SCAN": 1.355, "PBEsol": 1.287, "LDA": 1.538, "one-shot HSE06": 1.247, "spread_as_percent_of_the_main_value": 22}, "the_compound's_usual_phase": "monoclinic (P2₁/c)", "the_film's_energy_over_that_phase's_crystal_meV_per_cation": {"r²SCAN+rVV10": 605.4, "r²SCAN": 534.6, "PBEsol": 511.1, "LDA": 588.0, "one-shot HSE06": 507.7}, "its_own_crystal's_part_of_that_meV_per_cation": {"r²SCAN+rVV10": 38.7, "r²SCAN": 54.6, "PBEsol": 55.2, "LDA": 43.3, "one-shot HSE06": 66.1}, "energy_of_the_change_from_the_bare_film_eV": {"for": "each pair of charges", "r²SCAN+rVV10": -0.333, "r²SCAN": -0.326, "PBEsol": -0.388, "LDA": -0.28, "one-shot HSE06": -0.248, "methods_agree_on_the_sign": "yes"}}, "r²SCAN+rVV10_stress": {"about": "The film's stress beyond its crystal's, as the mean of its two faces. It's positive where a face would shrink, and x is along the cell's first axis.", "surface_stress_N_per_m": {"xx": 4.05, "yy": 3.9, "xy": -0.67}}, "r²SCAN+rVV10_polarisation": {"the_crystal's_bound_charge_by_formal_charges": "1.73 e on each face of the cell (31 μC/cm²), positive on the bottom", "opposite_charge_of_the_moved_ions_e": 2, "cations'_mean_shift_against_the_anions_along_x_y_and_the_normal_A": {"in_the_crystal": [0.204, -0.127, -0.16], "in_the_film's_middle": [0.202, -0.139, -0.177]}, "about_that_shift": "The film's is the crystal's, plus the mean change in each middle cation's offset from the centre of the 8 anions that are its nearest in the unstrained crystal.", "that_shift_in_the_middle_along_the_crystal's_as_percent_of_it": 105}, "levels_eV": {"the_top's_vacuum_over_the_bottom's": {"r²SCAN+rVV10": -0.18, "r²SCAN": -0.18, "PBEsol": -0.16, "LDA": -0.15}, "about_the_edges": "Against the vacuum beside each face. The film's own edges are its last filled and first empty levels, wherever in the film they lie. The crystal's edges are those of the bulk, placed by the mean potential at the middle layers' cations, so they leave out surface states and confinement.", "the_film's_own_edges": {"r²SCAN+rVV10": {"top": {"ionisation_energy": 6.84, "electron_affinity": 2.62}, "bottom": {"ionisation_energy": 7.02, "electron_affinity": 2.8}, "gap": 4.22}, "one-shot HSE06": {"top": {"ionisation_energy": 7.58, "electron_affinity": 2.15}, "bottom": {"ionisation_energy": 7.76, "electron_affinity": 2.33}, "gap": 5.43}}, "the_crystal's_edges": {"r²SCAN+rVV10": {"top": {"ionisation_energy": 7.14, "electron_affinity": 2.59}, "bottom": {"ionisation_energy": 7.32, "electron_affinity": 2.77}, "gap": 4.55}, "one-shot HSE06": {"top": {"ionisation_energy": 7.89, "electron_affinity": 2.11}, "bottom": {"ionisation_energy": 8.07, "electron_affinity": 2.29}, "gap": 5.78}}, "change_in_the_crystal's_ionisation_energy_from_the_bare_film_as_the_faces'_mean": {"r²SCAN+rVV10": -0.07, "one-shot HSE06": -0.07, "methods_agree_on_the_sign": "yes"}}, "r²SCAN+rVV10_structure": {"about": "Coordinations are Hoppe's effective ones, with their weighted bond lengths. An anion's charge is Bader's, with its hydrogens'. A face's anions are those down to 1.2 Å under its outer layer of cations.", "space_group_within_0.05_A": "P1", "its_cut_leaves_two_like_faces": false, "the_crystal": {"coordination": 6.8, "bond_A": 2.139, "bader_charge_e": 2.67, "anions": ["8 O on 3 cations at 2.11 Å, -1.33 e", "8 O on 4 cations at 2.18 Å, -1.35 e"]}, "layers_of_cations_from_the_top": {"coordination": [5.6, 6.7, 6.5, 5.5], "bond_A": [2.113, 2.138, 2.137, 2.105], "bader_charge_e": [2.64, 2.68, 2.66, 2.63]}, "spacings_between_them_A": [2.945, 2.944, 2.992], "their_changes_from_the_crystal's_percent": [-0.1, -0.2, 1.5], "each_face's_anions_and_any_foreign_ones_inside": {"top": ["3 O on 2 cations at 2.01 Å, -1.27 e", "8 O on 3 cations at 2.16 Å, -1.34 e", "4 O on 4 cations at 2.18 Å, -1.34 e"], "bottom": ["4 O on 2 cations at 2.01 Å, -1.27 e", "7 O on 3 cations at 2.15 Å, -1.33 e", "3 O on 4 cations at 2.21 Å, -1.35 e"]}, "cell_A": [[7.142, 0.0, 0.0], [7.083, 12.71, 0.0], [0.0, 0.0, 25.2]], "fractional_positions": {"O": "0.9231 0.9718 0.7227; 0.3940 0.3330 0.7146; 0.9675 0.2820 0.7086; 0.4572 0.0146 0.7085; 0.4582 0.5143 0.7067; 0.8849 0.5824 0.7065; 0.4563 0.7789 0.7044; 0.9199 0.7693 0.6995; 0.8016 0.1694 0.6857; 0.3317 0.1863 0.6578; 0.2976 0.6856 0.6543; 0.7942 0.4436 0.6477; 0.2113 0.9666 0.6462; 0.7842 0.9359 0.6390; 0.1950 0.4702 0.6374; 0.5990 0.3218 0.6093; 0.5979 0.8173 0.6071; 0.0614 0.1651 0.5996; 0.0505 0.6617 0.5968; 0.6376 0.6203 0.5966; 0.6470 0.1159 0.5946; 0.1305 0.8411 0.5888; 0.1319 0.3370 0.5883; 0.4587 0.0134 0.5701; 0.4636 0.5132 0.5672; 0.9896 0.0238 0.5405; 0.9918 0.5201 0.5386; 0.4527 0.2715 0.5276; 0.4513 0.7709 0.5269; 0.8274 0.3205 0.5243; 0.8230 0.8178 0.5211; 0.2389 0.1637 0.4924; 0.2466 0.6585 0.4916; 0.3180 0.9604 0.4832; 0.6942 0.0188 0.4806; 0.7152 0.5142 0.4806; 0.3188 0.4535 0.4769; 0.7963 0.1781 0.4718; 0.8030 0.6786 0.4686; 0.0951 0.8582 0.4670; 0.1050 0.3567 0.4506; 0.6518 0.3562 0.4168; 0.6530 0.8586 0.4160; 0.1321 0.6084 0.4063; 0.0955 0.1315 0.4046; 0.4728 0.6802 0.4025; 0.4700 0.1658 0.4019; 0.2409 0.9183 0.3943; 0.8520 0.0158 0.3786; 0.8877 0.5223 0.3749; 0.3280 0.3647 0.3722; 0.0053 0.7964 0.3645; 0.5032 0.5230 0.3546; 0.4505 0.0181 0.3510; 0.9129 0.3194 0.3347; 0.7172 0.2125 0.3159; 0.4635 0.8150 0.3144; 0.8471 0.6940 0.3128; 0.3065 0.1947 0.2950; 0.2764 0.4702 0.2914; 0.3139 0.6924 0.2913; 0.0961 0.0252 0.2912; 0.7882 0.9483 0.2905; 0.8086 0.5167 0.2773", "Hf": "0.6423 0.3454 0.6847; 0.6053 0.8594 0.6815; 0.6635 0.0732 0.6790; 0.6108 0.5972 0.6785; 0.3120 0.6811 0.5679; 0.3282 0.1761 0.5675; 0.3110 0.9233 0.5649; 0.3165 0.4231 0.5626; 0.9609 0.2682 0.4508; 0.9958 0.5195 0.4499; 0.9875 0.0148 0.4485; 0.9786 0.7618 0.4451; 0.5696 0.3711 0.3339; 0.6886 0.8597 0.3329; 0.6134 0.1026 0.3253; 0.6159 0.6419 0.3240", "Zr": "0.1300 0.1189 0.6769; 0.1259 0.6053 0.6768; 0.1122 0.8536 0.6759; 0.1425 0.3491 0.6731; 0.8017 0.4511 0.5632; 0.8025 0.9480 0.5561; 0.7925 0.1913 0.5560; 0.7896 0.6938 0.5532; 0.4440 0.8010 0.4461; 0.4552 0.2865 0.4436; 0.4620 0.5373 0.4378; 0.4427 0.0369 0.4351; 0.1255 0.8946 0.3255; 0.1705 0.6212 0.3237; 0.1016 0.1473 0.3235; 0.0506 0.4125 0.3184"}}, "run_times": ["a crystal's r²SCAN+rVV10 relaxation in VASP, with steps from PET-MAD, 5 runs (12 to 24 atoms): 246 to 776 s each on 16 vCPUs (AMD EPYC, Intel Xeon).", "a search of the faces with the learned potential PET-MAD, 5 runs (48 to 96 atoms): 169 to 1,030 s each on 16 vCPUs (AMD EPYC, Intel Xeon).", "a film's r²SCAN+rVV10 relaxation in VASP, with steps from PET-MAD, 8 runs (48 to 96 atoms): 458 to 1,658 s each on 16 vCPUs (AMD EPYC, Intel Xeon).", "relaxations with the learned potential PET-MAD, 3 runs (48 to 96 atoms): 31 to 99 s each on 8 vCPUs (AMD EPYC, Intel Xeon).", "a film's single points in VASP, in r²SCAN+rVV10, r²SCAN, PBEsol and the LDA, with Bader's charges by critic2, 2 runs (48 to 96 atoms): 1,009 to 2,898 s each on 16 vCPUs (AMD EPYC).", "a film's one-shot HSE06 single point in VASP, after one in r²SCAN+rVV10 (96 atoms): 1,306 s on 32 vCPUs (AMD EPYC).", "a crystal's single points in VASP, in r²SCAN+rVV10, r²SCAN, PBEsol and the LDA, with Bader's charges by critic2, 2 runs (12 to 24 atoms): 248 to 515 s each on 8 vCPUs (AMD EPYC).", "a crystal's one-shot HSE06 single point in VASP, after one in r²SCAN+rVV10 (24 atoms): 359 s on 16 vCPUs (AMD EPYC).", "a crystal's single points in VASP, in r²SCAN+rVV10, r²SCAN, PBEsol and the LDA, with Bader's charges by critic2, 2 runs (12 atoms): 169 to 322 s each on 16 vCPUs (AMD EPYC).", "a crystal's one-shot HSE06 single point in VASP, after one in r²SCAN+rVV10, 3 runs (12 atoms): 174 to 248 s each on 8 vCPUs (AMD EPYC).", "a film's one-shot HSE06 single point in VASP, after one in r²SCAN+rVV10 (48 atoms): 721 s on 16 vCPUs (AMD EPYC).", "a film's HSE06 single point in VASP, after one in r²SCAN+rVV10 (48 atoms): 5,458 s on 32 vCPUs (AMD EPYC).", "a crystal's HSE06 single point in VASP, after one in r²SCAN+rVV10 (12 atoms): 1,592 s on 32 vCPUs (AMD EPYC)."]}